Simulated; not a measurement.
{"formula": "Ta4NbRu5", "space_group": "P4/mmm", "property": "electric field gradients and quadrupole couplings", "method": {"name": "r²SCAN", "program": "dft", "known_error": "In our tests on 74 crystals, none a known magnet or with a U, 83 quadrupole couplings lay typically 10% from the measured ones, but small ones can be far off, and in four salts with nearly degenerate d orbitals Fe's Mössbauer splittings were mostly 1.6 to 3 times too large."}, "notes": ["The gradients are for atoms at rest. Vzz is the tensor's principal value of largest size. A coupling is the size of eQVzz/h, for the isotope's tabulated quadrupole moment Q (Stone, IAEA, INDC(NDS)-0833, 2021). A site's number counts its element's sites in the structure's order.", "Spin–orbit coupling is left out, which can move the gradients at and beside Ta. In our tests it moved some heavy elements' by next to nothing, and Bi's in Bi₂Se₃ by over half.", "The gradients are those of the magnetic state, whose order, uneven filling of the orbitals or slight distortion can give a site a gradient or an asymmetry that the structure's symmetry forbids. Where it makes a site's atoms differ, the largest is given. An NQR line leaves out the hyperfine field of that order, which would split it."], "caution": "Some of these results are doubtful; see the notes after them.", "structure": {"cell": {"a": 3.05, "c": 17.002}, "sites": [["Ta", "2g", 0, 0, 0.2011], ["Ta", "2g", 0, 0, 0.4003], ["Nb", "1a", 0, 0, 0], ["Ru", "1d", 0.5, 0.5, 0.5], ["Ru", "2h", 0.5, 0.5, 0.1112], ["Ru", "2h", 0.5, 0.5, 0.2977]], "relaxed_in": "r²SCAN", "starting_structure": "a calculated one from the Alexandria database"}, "values": {"sites": {"Ta1": {"Vzz_1e21_V_per_m2": 4.44, "asymmetry": 0.0, "isotope": "181Ta", "quadrupole_coupling_size_MHz": 341, "highest_NQR_line_MHz": 73.0}, "Ta2": {"Vzz_1e21_V_per_m2": 2.58, "asymmetry": 0.0, "isotope": "181Ta", "quadrupole_coupling_size_MHz": 198, "highest_NQR_line_MHz": 42.4}, "Nb": {"Vzz_1e21_V_per_m2": -1.11, "asymmetry": 0.0, "Vzz_axis": "along c", "isotope": "93Nb", "quadrupole_coupling_size_MHz": 8.6, "highest_NQR_line_MHz": 1.43}, "Ru1": {"Vzz_1e21_V_per_m2": 2.7, "asymmetry": 0.0, "isotope": "101Ru", "quadrupole_coupling_size_MHz": 30.1, "highest_NQR_line_MHz": 9.02}, "Ru2": {"Vzz_1e21_V_per_m2": null}, "Ru3": {"Vzz_1e21_V_per_m2": 0.94, "asymmetry": 0.0, "isotope": "101Ru", "quadrupole_coupling_size_MHz": 10.5, "highest_NQR_line_MHz": 3.14}}}, "ground_state": {"method": "r²SCAN", "program": "dft", "energy_above_hull_meV_per_atom": 60, "magnetic_order": "ferromagnetic", "kind_of_order_is_decided_in_this_method": false}, "notes_on_the_results": {"notes": ["In 10²¹ V/m², Vzz comes out as −0.12 (asymmetry 0.00) at Ru2. That isn't given as a value, since it changes much with the k-points.", "At Nb, a coarser mesh of k-points changes the gradient by 12%.", "By Löwdin's projections, Nb's d orbitals hold 4.17 electrons, and dxy + dx²−y² − (dxz + dyz)/2 − dz² is +0.03, with z along the axis of Vzz. These counts move charge from anions to cations, so they compare only between sites with like neighbours, and to about 0.03 electron. A positive imbalance makes Vzz more positive, but uneven p orbitals, which aren't counted, often outweigh it.", "At Ta1, Ta2, Ru1 and Ru3, a coarser mesh of k-points may change the gradient by up to a quarter, or by 0.04 × 10²¹ V/m² where it is small.", "The remaining notes are on the crystal's structure and ground state.", "The magnetic order is undecided, since the lowest states are too close to rank with confidence. DFT often gives a metal weak moments that the real one lacks, so this one's may not be real."]}, "run_times": {"this_property": ["r²SCAN single point with electric field gradients, 2 runs (10 atoms, spin-polarised): 31 s (1,156 k-points) and 97 s (2,646 k-points) on 16 vCPUs (AMD EPYC).", "r²SCAN single point (10 atoms, 512 k-points, spin-polarised): 2.0 min on 4 vCPUs (Intel Xeon).", "Together these used 42 vCPU-minutes."]}}